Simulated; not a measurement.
{"formula": "Sr3Hf2O7", "space_group": "Ccce", "property": "band gap under pressure", "method": {"name": "r²SCAN, from cells of slightly less and more volume with the shape and atoms relaxed, at 0 K", "program": "dft", "known_error": "In our tests of r²SCAN on nine mostly stiff crystals without moments, the gap's dE/d ln V was on average 1.0 eV from the measured one and its dE/dP 7 meV per GPa, though a soft crystal's error per GPa can be many times that."}, "notes": ["The slopes leave out spin–orbit coupling, which can change them.", "The remaining notes are on the crystal's structure and ground state.", "The gap in r²SCAN is typically 20 to 30% too narrow, by our tests."], "caution": "Some of these results are doubtful; see the notes after them.", "values": {"gap_slope_with_pressure_meV_per_GPa": null, "gap_slope_with_log_volume_eV": null, "least_direct_gap_slope_with_log_volume_eV": null, "hydrostatic_bulk_modulus_GPa": 140}, "structure": {"origin_choice": 2, "cell": {"a": 5.729, "b": 21.286, "c": 5.728}, "sites": [["Sr", "4a", 0, 0.25, 0.25], ["Sr", "8f", 0, 0.0615, 0.25], ["Hf", "8f", 0, 0.6516, 0.25], ["O", "4b", 0, 0.25, 0.75], ["O", "8f", 0, 0.5537, 0.25], ["O", "16i", 0.1992, 0.1532, 0.0507]], "relaxed_in": "r²SCAN", "starting_structure": "a calculated one from the Materials Project"}, "ground_state": {"method": "r²SCAN", "program": "dft", "energy_above_hull_meV_per_atom": 11, "band_gap_eV": 4.81, "band_gap_with_spin_orbit_eV": 4.75, "magnetic_order": "none"}, "notes_on_the_results": {"notes": ["With 2% less and more volume (steps of 0.02 in ln V), and the shape and atoms relaxed, the pressure changes by +2.91 and −2.68 GPa, which is a bulk modulus of 140 GPa. Each 1% of volume changes a by 0.38%, b by 0.23% and c by 0.39%.", "The r²SCAN gap changes by −2 meV when squeezed and by −95 meV when stretched. Those make no single slope. The squeezed side alone gives a dE/d ln V of 0.10 eV and the stretched side −4.77, and neither counts as a result.", "The least direct gap changes by −2 meV when squeezed and by −80 meV when stretched. Those make no single slope. The squeezed side alone gives a dE/d ln V of 0.08 eV and the stretched side −4.02, and neither counts as a result.", "A small strain leads to a lower energy, so the structure may be unstable, and these results are for it with its symmetry kept."]}, "run_times": {"this_property": ["r²SCAN relaxation in a fixed cell, 6 runs (24 atoms, 128 k-points): from 23 s (6 steps) to 1.7 min (5 steps) on 16 vCPUs (AMD EPYC), summing to 4.3 min.", "r²SCAN single point with band energies, 3 runs (24 atoms, 32 k-points, bands at 53 k-points): 14 to 18 s each on 16 vCPUs (AMD EPYC), summing to 50 s.", "Together these used 83 vCPU-minutes."]}}